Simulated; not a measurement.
{"formula": "Li3NbO4", "space_group": "I-43m", "property": "surface energy and band edges", "of": {"face": "(1 1 0)", "termination": "Li2O2, with Li2Nb at 1.25 Å beneath it as cut"}, "method": {"name": "r²SCAN on a slab, with HSE06 for the band edges that are marked so", "program": "dft", "known_error": "In our tests on ten faces, ionisation energies were on average 0.4 eV off in HSE06 and 0.8 in r²SCAN, and up to 1.1 and 1.7 too low (MgO), and seven faces' affinities 0.3 and 0.4 eV off on average, and up to 0.9 and 1.2; the surface energy is untested."}, "notes": ["The cut parts a slightly buckled plane of atoms, and a face that ends in the whole plane can have very different values.", "The cut breaks 40.1 Li–O (2.04 to 2.36 Å) bonds per nm², for the two new faces together.", "The slab is bare and stoichiometric. A learned potential (PET-OMat) chose its cut and starting positions, from which r²SCAN relaxed it, with its middle held. A reconstruction may have been missed.", "The remaining notes are on the crystal's structure and ground state.", "In a wide-gap oxide of Ti, V, Nb, Ta, Mo or W, the gap in r²SCAN is typically 0 to 15% below the measured edge of absorption, by our tests."], "structure": {"cell": {"a": 8.397}, "sites": [["Li", "24g", 0.121, 0.121, 0.3938], ["Nb", "8c", 0.3594, 0.3594, 0.3594], ["O", "8c", 0.1134, 0.1134, 0.1134], ["O", "24g", 0.1229, 0.1229, 0.6373]], "relaxed_in": "r²SCAN", "starting_structure": "a measured one from the Crystallography Open Database", "slab": {"atoms": 96, "thickness_A": 17.8, "surface_cell": {"a": 7.27, "b": 7.27, "gamma": 109.5}}}, "values": {"surface_energy_J_per_m2": 0.94, "ionisation_energy_eV": 6.52, "electron_affinity_eV": 2.04, "ionisation_energy_hse06_eV": 7.27, "electron_affinity_hse06_eV": 1.76, "gap_at_face_eV": 4.48, "tensile_surface_stress_averaged_over_directions_N_per_m": -0.1, "outer_atoms_move_out_from_slab_middle_A": {"Li": -0.23, "O": -0.04}}, "ground_state": {"method": "r²SCAN", "program": "dft", "energy_above_hull_meV_per_atom": 0, "magnetic_order": "none"}, "run_times": {"this_property": ["The learned potential PET-OMat, first guess at the structure, which DFT may not use (32 atoms): 11 s on 4 vCPUs (AMD EPYC).", "The learned potential PET-OMat, screening and relaxations of candidate slabs, 4 runs: from 2.0 min (at most 128 atoms, 1 face) to 5.0 min (at most 200 atoms, 4 faces) on 16 vCPUs, summing to 14 min.", "r²SCAN relaxation in a fixed cell, 6 runs (cell with vacuum): from 99 s (96 atoms, 4 k-points, 5 steps) to 33 min (192 atoms, 4 k-points, 9 steps) on 16 vCPUs, summing to 55 min.", "r²SCAN single point, 7 runs (cell with vacuum): from 20 s (64 atoms, 9 k-points) to 9.6 min (192 atoms, 9 k-points) on 16 vCPUs, summing to 17 min.", "r²SCAN single point, 5 runs: from 11 s (32 atoms, 54 k-points) to 61 s (96 atoms, 4 k-points, cell with vacuum) on 4 vCPUs (AMD EPYC), summing to 2.5 min.", "r²SCAN single point with band energies, 3 runs (9 k-points, cell with vacuum): from 3.8 min (96 atoms, bands at 13 k-points) to 50 min (192 atoms, bands at 15 k-points) on 16 vCPUs, summing to 61 min.", "r²SCAN single point with band energies (32 atoms, 3×3×3 k-mesh, bands at 1 k-point): 8 s on 4 vCPUs (AMD EPYC).", "HSE06 single point, 4 runs: from 23 s (32 atoms, 3×3×3 k-mesh) to 47 min (128 atoms, 2 k-points, cell with vacuum) on 16 vCPUs, summing to 59 min.", "Together these used 55 vCPU-hours.", "These runs were for 3 cuts of its faces together."]}}